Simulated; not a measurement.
{"formula": "C8H20N6S2", "space_group": "Cc", "property": "spin–orbit splittings at the band edges", "method": {"name": "r²SCAN with spin–orbit coupling", "program": "dft", "known_error": "In our tests on 11 semiconductors with no atom heavier than tellurium, r²SCAN's split-off energies were typically 5% under the measured ones (in Carrier and Wei, arXiv:cond-mat/0403409), while its gaps are usually too narrow, and its spin splittings have had only one test against measurement (Sakano et al., arXiv:1205.3005)."}, "notes": ["The bands, and so the gap, were made self-consistent with spin–orbit coupling, with no atom moved.", "Coordinates of k are in the reciprocal axes of the conventional cell.", "The remaining notes are on the crystal's structure and ground state.", "In a crystal of molecules, the gap in r²SCAN+rVV10 was typically 35 to 45% narrower than by G₀W₀ in our tests."], "values": {"r²SCAN_gap_without_the_coupling_eV": 3.72, "r²SCAN_gap_with_the_coupling_eV": 3.72, "valence_top_at": "near k = (1, 0.08, −0.04)", "conduction_bottom_at": "near k = (0.46, 0.46, 0.17)", "valence_spin_splitting_meV": 0, "valence_spin_splitting_coefficient_α_eV_Å": "under 0.05", "conduction_spin_splitting_meV": 0, "conduction_spin_splitting_coefficient_α_eV_Å": "under 0.05"}, "structure": {"cell": {"a": 9.51, "b": 7.639, "c": 17.865, "beta": 95.4}, "sites": [["C", "4a", 0, 0.0296, 0], ["C", "4a", 0.0341, 0.1024, 0.1543], ["C", "4a", 0.1292, 0.1895, 0.099], ["C", "4a", 0.134, 0.1723, 0.6234], ["C", "4a", 0.2143, 0.0882, 0.561], ["C", "4a", 0.2901, 0.3335, 0.2937], ["C", "4a", 0.3761, 0.1588, 0.8799], ["C", "4a", 0.4187, 0.4248, 0.0565], ["H", "4a", 0.0101, 0.0455, 0.4486], ["H", "4a", 0.0867, 0.0989, 0.2115], ["H", "4a", 0.0854, 0.3145, 0.0782], ["H", "4a", 0.1093, 0.3095, 0.6109], ["H", "4a", 0.1962, 0.1665, 0.678], ["H", "4a", 0.1791, 0.3363, 0.3854], ["H", "4a", 0.2348, 0.2145, 0.1262], ["H", "4a", 0.1964, 0.3048, 0.8726], ["H", "4a", 0.2168, 0.1764, 0.513], ["H", "4a", 0.2251, 0.1746, 0.955], ["H", "4a", 0.3235, 0.0559, 0.581], ["H", "4a", 0.3223, 0.1879, 0.3899], ["H", "4a", 0.3155, 0.5171, 0.5631], ["H", "4a", 0.3469, 0.2971, 0.7816], ["H", "4a", 0.4028, 0.2894, 0.0381], ["H", "4a", 0.4297, 0.3162, 0.2133], ["H", "4a", 0.434, 0.328, 0.656], ["H", "4a", 0.4635, 0.176, 0.2923], ["H", "4a", 0.4471, 0.3472, 0.4842], ["H", "4a", 0.4949, 0.1553, 0.7907], ["N", "4a", 0.1427, 0.0737, 0.0342], ["N", "4a", 0.2577, 0.2755, 0.3603], ["N", "4a", 0.2581, 0.2199, 0.9047], ["N", "4a", 0.4017, 0.267, 0.264], ["N", "4a", 0.4091, 0.2085, 0.8122], ["N", "4a", 0.5007, 0.4215, 0.1306], ["S", "4a", 0.1874, 0.4882, 0.245], ["S", "4a", 0.4859, 0.0207, 0.9345]], "relaxed_in": "r²SCAN+rVV10", "starting_structure": "a measured one from the Crystallography Open Database"}, "ground_state": {"method": "r²SCAN+rVV10", "program": "dft", "energy_above_hull_meV_per_atom": 122, "magnetic_order": "none"}, "notes_on_the_results": {"notes": ["Without the coupling, neither edge is a threefold level that lies clear of the other bands, so no split-off energy is given.", "Spins at the valence edge: the band's two branches lie within 1 meV of each other. Near the zone-boundary point k = (1, 0, 0) they have no splitting that is linear in k, or one with a coefficient under 0.05 eV Å.", "Spins at the conduction edge: the band's two branches lie within 1 meV of each other. Near the zone-boundary point k = (0.5, 0.5, 0) they have no splitting that is linear in k, or one with a coefficient under 0.05 eV Å.", "The remaining notes are on the crystal's structure and ground state.", "Its volume ends 7% smaller than in the measured structure from which it began. The calculation leaves out thermal and zero-point expansion."]}, "run_times": {"this_property": ["r²SCAN single point, 2 runs (72 atoms): 18 s (16 k-points) and 56 s (64 k-points) on 16 vCPUs (Intel Xeon).", "r²SCAN single point with band energies, 2 runs (72 atoms, 16 k-points): 41 s (bands at 22 k-points) and 85 s (bands at 52 k-points) on 16 vCPUs (Intel Xeon).", "r²SCAN+SOC single point with band energies (72 atoms, 16 k-points, with a search for the band edges over many further k-points): 2.7 min on 16 vCPUs (Intel Xeon).", "Together these used 97 vCPU-minutes."]}}